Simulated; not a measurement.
{"formula": "Gd2CuO4", "space_group": "Cmce", "property": "orbital make-up of the electronic states", "method": {"name": "r²SCAN, with Löwdin's projections of the states", "program": "our DFT code", "known_error": "In our tests on 61 crystals, our DFT code and VASP agreed within 0.05 eV on a centre and 1 point on a share nine times in ten, but another choice of orbitals often changes a share by 10 to 60% of itself, and typically moves a centre by 0.1 eV, or by 0.3 for an early metal's d and 0.7 for a metal's p."}, "notes": ["Our DFT code projects the states on free atoms' orbitals, made orthogonal by Löwdin's method, and our own script averages over energy, so counts and shares are approximate.", "A shell's centre is the mean energy of the middle 80% of its filled states, over all its element's atoms, and its marks are the means around their 10% and 90% points. Its count includes its share of the bonds, so a formally empty shell has one too.", "What a shell has below the lowest energy that is counted, as in the 2s bands of N, O and F, is left out, so its count can be short.", "r²SCAN puts Gd's filled 4f states about 3 eV too high, and its empty ones too low.", "Energies are from the valence-band top, and states are counted down to −12 eV. A shell may have gaps between its marks, so its centre is a mean and needn't be a level. Weight in a distant band can pull a mark far out, and the centre too.", "The shares of the highest filled and the lowest empty state are means over any states that are degenerate with them. Those within 0.3 eV can differ, since a flatter band nearby can outweigh that state.", "The rest of the states lies in shells that aren't named, such as most elements' outer s, or in no orbital, as between the atoms. Most metals' empty p shells aren't projected on, so their neighbours' counts and shares take in part of that weight.", "The d shell of Gd is wide enough to take in part of the neighbours' states, so its weight in the filled states can be too high.", "These states are calculated without spin–orbit coupling, which would split Gd 4f.", "The remaining notes are on the crystal's structure and ground state.", "r²SCAN can choose the wrong magnetic order, or give one to a crystal that really has none."], "caution": "The crystal's structure or ground state is in some doubt; see the notes after the results.", "values": {"filled_shells": {"Gd 5d": {"electrons_per_atom": 1.2, "centre_eV": -2.93, "lower_mark_eV": -4.5, "upper_mark_eV": -1.3}, "Gd 4f": {"electrons_per_atom": 7.1, "centre_eV": -2.54, "lower_mark_eV": -3.0, "upper_mark_eV": -1.8}, "Cu 3d": {"electrons_per_atom": 9.3, "centre_eV": -2.69, "lower_mark_eV": -4.8, "upper_mark_eV": -1.1}, "O 2p": {"electrons_per_atom": 4.9, "centre_eV": -2.5, "lower_mark_eV": -4.8, "upper_mark_eV": -0.8}}, "shares_within_0.3_eV_of_the_valence_band_top_percent": {"O 2p": 61, "Cu 3d": 33, "Gd 5d": 1, "Gd 4f": 1, "the rest": 5}, "shares_within_0.3_eV_of_the_conduction_band_bottom_percent": {"Cu 3d": 60, "O 2p": 24, "Gd 5d": 1, "the rest": 14}, "shares_of_the_highest_filled_state_percent": {"O 2p": 64, "Cu 3d": 32, "the rest": 4}, "shares_of_the_lowest_empty_state_percent": {"Cu 3d": 62, "O 2p": 20, "Gd 5d": 1, "the rest": 16}}, "structure": {"cell": {"a": 11.949, "b": 5.494, "c": 5.493}, "sites": [["Gd", "8d", 0.3487, 0, 0], ["Cu", "4a", 0, 0, 0], ["O", "8e", 0.25, 0.2428, 0.25], ["O", "8f", 0, 0.2193, 0.7198]], "relaxed_in": "r²SCAN", "starting_structure": "a calculated one from the Open Quantum Materials Database"}, "ground_state": {"method": "r²SCAN", "program": "our DFT code", "energy_above_hull_meV_per_atom": 0, "magnetic_order": "antiferromagnetic"}, "notes_on_the_results": {"notes": ["The remaining notes are on the crystal's structure and ground state.", "Without a U, the gap in r²SCAN of a compound with moments on an open d shell can be several times too narrow."]}, "run_times": {"this_property": ["Our DFT code, r²SCAN single point with density of states (14 atoms, 6×6×6 k-mesh, 1,210-point k-mesh for the density of states, spin-polarised): 2.7 min on 16 vCPUs (AMD EPYC)."]}}